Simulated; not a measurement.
{"formula": "HgVO3", "space_group": "P-1", "property": "Seebeck coefficient against doping and temperature", "of": {"carriers": "holes"}, "method": {"name": "Boltzmann equation at a constant relaxation time, on HSE06's bands with spin–orbit coupling, as our own script fitted them to its levels and r²SCAN's", "program": "The DFT code and BoltzTraP2 26.3.1", "known_error": "In our only tests with gaps over 1 eV in r²SCAN, on three oxides and TiCoSb, whose gaps reach 2.2 eV, it fell short of all 14 measured coefficients, typically by a third. Our checks add no k-points between the lines that a note describes, so a value can occasionally be off by several times what they show, above all where many bands cross near an edge, as in a supercell."}, "notes": ["Each mass is that of one parabolic band with as many holes and the same conductivity or Seebeck coefficient.", "While one sign of carrier conducts, the coefficient depends on how the relaxation time changes with energy, and not on its length. The second set of values has scattering in proportion to the density of states, which in doped crystals missed measurements by more, nearly always falling short, and sometimes had the wrong sign.", "The highest power factor is sought among the dopings of 10¹⁷ to 10²¹ per cm³ that give the coefficient the carriers' own sign, and leave the Fermi level within 0.5 eV of the gap.", "Doping only moves the Fermi level in the static crystal's bands, which is crude at 10²¹ per cm³. Phonon drag and polarons are left out, and whether the crystal can be so doped or so heated isn't calculated.", "The remaining notes are on the crystal's structure and ground state.", "In our tests on thirteen oxides of pentavalent V, the gap in r²SCAN was from 13% narrower than the measured one to 30% wider, and more often wider."], "caution": "Some of these results are doubtful; see the notes after them.", "values": {"net_doping_per_cm3": [1e+18, 1e+19, 1e+20, 1e+21], "seebeck_coefficient_microvolt_per_K": {"300 K": [595, 397, 200, 39], "600 K": [657, 459, 261, 78], "900 K": [694, 495, 297, 108]}, "seebeck_coefficient_with_scattering_by_density_of_states_microvolt_per_K": {"300 K": [584, 386, 191, 12], "600 K": [638, 439, 240, 46], "900 K": [670, 472, 273, 84]}, "seebeck_coefficient_by_axis_microvolt_per_K": {"best conducting": {"300 K": [596, 397, 201, 41], "600 K": [658, 460, 262, 80], "900 K": [696, 497, 300, 111]}, "second": {"300 K": [592, 394, 196, 14], "600 K": [640, 442, 242, 34], "900 K": [667, 468, 269, 69]}, "third": {"300 K": [null, null, null, null], "600 K": [null, null, null, null], "900 K": [null, null, null, null]}}, "conductivity_over_relaxation_time_1e18_per_ohm_m_s": {"300 K": [0.028, 0.28, 2.8, 23], "600 K": [0.026, 0.26, 2.6, 21], "900 K": [0.023, 0.23, 2.3, 19]}, "conductivity_over_relaxation_time_by_axis_1e18_per_ohm_m_s": {"best conducting": {"300 K": [0.076, 0.76, 7.5, 63], "600 K": [0.07, 0.7, 6.9, 58], "900 K": [0.063, 0.63, 6.2, 53]}, "second": {"300 K": [0.0082, 0.082, 0.81, 5.5], "600 K": [0.007, 0.07, 0.68, 4.4], "900 K": [0.0056, 0.056, 0.54, 3.6]}, "third": {"300 K": [null, null, null, null], "600 K": [null, null, null, null], "900 K": [null, null, null, null]}}, "fermi_level_below_the_valence_band_top_eV": {"300 K": [-0.12, -0.06, 0.01, 0.17], "600 K": [-0.29, -0.17, -0.04, 0.15], "900 K": [-0.47, -0.29, -0.11, 0.13]}, "conductivity_mass_in_electron_masses": {"300 K": [1.0, 1.0, 1.0, 1.2], "600 K": [1.1, 1.1, 1.1, 1.3], "900 K": [1.2, 1.2, 1.2, 1.5]}, "seebeck_mass_in_electron_masses": {"300 K": [2.2, 2.2, 2.1, 1.3], "600 K": [1.8, 1.8, 1.7, 1.3], "900 K": [1.6, 1.6, 1.5, 1.3]}, "highest_power_factor_over_relaxation_time_1e10_W_per_m_K2_s": {"300 K": 12, "600 K": 21, "900 K": 28}, "doping_at_that_power_factor_per_cm3": {"300 K": 1e+20, "600 K": 3e+20, "900 K": 4e+20}, "seebeck_coefficient_at_that_power_factor_microvolt_per_K": {"300 K": 168, "600 K": 173, "900 K": 181}, "gap_of_these_bands_eV": 2.76}, "structure": {"cell": {"a": 3.565, "b": 4.663, "c": 8.658, "alpha": 92.25, "beta": 102.72, "gamma": 89.64}, "sites": [["Hg", "2i", 0.1402, 0.1843, 0.423], ["V", "2i", 0.327, 0.6233, 0.1355], ["O", "2i", 0.2003, 0.4814, 0.909], ["O", "2i", 0.3351, 0.9671, 0.1506], ["O", "2i", 0.4146, 0.5169, 0.3284]], "relaxed_in": "r²SCAN+rVV10", "starting_structure": "a calculated one from the Materials Project"}, "ground_state": {"method": "r²SCAN+rVV10", "program": "dft", "energy_above_hull_meV_per_atom": 0, "magnetic_order": "none"}, "notes_on_the_results": {"notes": ["The bands are r²SCAN's, corrected by a fit to HSE06's own levels at 49 k-points. Near the edges the fit misses a point that is left out of it by about 6 meV, on average.", "The bands have a gap of 2.76 eV, against a gap of 2.07 eV in r²SCAN with spin–orbit coupling.", "Within 0.3 eV of their top, the valence bands have maxima at the zone-boundary point k = (0.5, 0, 0) (one valley). Here k is in the reciprocal axes of the conventional cell. Valleys with a barrier of under 15 meV between them count as one. Where two bands cross, the interpolation can make the crossing look like a valley.", "The sums count the calculated bands' states within 1.2 eV of the band edges, with BoltzTraP2's limit on the Fermi function's argument (fd._FD_XMAX) set to 60. For the second set, our script finds the mean squared velocity at each energy in bins of 0.005 meV, on up to eight randomly shifted k-meshes.", "BoltzTraP2 interpolated the bands from 1,572 k-points that symmetry leaves distinct, and misses further points near the edges by about 1 meV. The crystal's lattice planes lie up to 8.4 Å apart, so each k-point near a band edge was put on a line of 16 across the zone, at right angles to those planes. As a check, the sums were repeated with lines of half as many, and with a Fourier series that is smoother from one line to the next, each time with other random shifts. That changes the given tables of Seebeck coefficients and conductivities by 1% or less, with a coefficient's size taken as at least 86 μV/K and at most 500. The values along an axis are null wherever it conducts under 2% as well as the best, since the fit's errors of a few meV can exceed the bands' own dispersion along it.", "The values without an axis are for grains of all orientations side by side. In so low a symmetry the axes are the conductivity's principal ones, which are found anew at each doping and temperature. It can conduct under 5% as well along the third as it does at best, so the coefficient there is of little use.", "The remaining notes are on the crystal's structure and ground state.", "Learned potentials relaxed some other structures of this formula and put them higher, and DFT didn't calculate them, so one may still be lower."]}, "run_times": {"this_property": ["r²SCAN single point (10 atoms, 80 k-points): 10 s on 4 vCPUs (AMD EPYC).", "r²SCAN single point (10 atoms, 288 k-points): 9 s on 16 vCPUs (AMD EPYC).", "r²SCAN single point with band energies (10 atoms, 80 k-points, bands at 234 k-points): 8 s on 16 vCPUs (AMD EPYC).", "r²SCAN single point with band energies, 2 runs (10 atoms, 80 k-points): 25 s (bands at 15 k-points) and 29 s (bands at 44 k-points) on 4 vCPUs (Intel Xeon).", "r²SCAN+SOC single point with band energies, 10 runs (10 atoms, 80 k-points): from 8 s (bands at 9 k-points) to 32 s (bands at 134 k-points) on 16 vCPUs (AMD EPYC), summing to 3.2 min.", "Gaussian-process model of a hybrid's correction to the bands, 3 runs: 2 to 3 s each on 4 vCPUs (AMD EPYC), summing to 7 s.", "HSE06+SOC single point with band energies, 2 runs (10 atoms, 30 k-points, light settings): 49 s (bands at 15 k-points) and 66 s (bands at 18 k-points) on 16 vCPUs (AMD EPYC).", "r²SCAN+SOC single point with band energies, 7 runs (10 atoms, 80 k-points): from 42 s to 47 s (both of those: bands at 130 k-points) on 16 vCPUs (Intel Xeon), summing to 5.2 min.", "BoltzTraP2, band interpolation and Boltzmann transport, 3 runs (10 atoms, 6 bands): from 25 s (944 irreducible k-points) to 52 s (1,572 irreducible k-points) on 4 vCPUs (AMD EPYC), summing to 2.0 min.", "BoltzTraP2, band interpolation and search for valleys (10 atoms, 6 bands, 669 irreducible k-points): 12 s on 4 vCPUs (AMD EPYC).", "Together these used 3.1 vCPU-hours."]}}